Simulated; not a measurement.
{"formula": "Ag2GeS3", "space_group": "Cc", "property": "large polarons", "method": {"name": "r²SCAN, by Fröhlich's model and Feynman's solution of it, from the band masses, the Born charges and the vibrations at Γ", "program": "dft", "known_error": "In our tests on six simple semiconductors and halides, the electrons' coupling lay within 20% of the value that follows from measurements in five (listed by Devreese, arXiv:cond-mat/0004497) and was half of it in CuCl (whose measured phonon we took from memory), and holes, edges of d or f bands and compounds of Pb, Bi or Po weren't tested."}, "notes": ["Masses are in electron masses, at the polar phonons' energy from each band edge, and α is the Fröhlich coupling. The model leaves out short-range forces, which can trap a carrier whatever its α.", "The remaining notes are on the crystal's structure and ground state.", "r²SCAN puts Cu's and Ag's filled d levels too high, so such a compound's gap is typically 0.6 to 1.1 eV too narrow, and can close."], "caution": "Some of these results are doubtful; see the notes after them.", "values": {"electron_frohlich_coupling": 0.393, "electron_polaron_binding_meV": 11, "electron_polaron_mass_m_e": 0.18, "hole_frohlich_coupling": 0.889, "hole_polaron_binding_meV": 24, "hole_polaron_mass_m_e": 1.0, "mean_longitudinal_polar_phonon_meV": 27}, "structure": {"cell": {"a": 6.739, "b": 12.371, "c": 6.639, "beta": 105.44}, "sites": [["Ag", "4a", 0, 0.0971, 0], ["Ag", "4a", 0.0213, 0.2593, 0.5112], ["Ge", "4a", 0.4751, 0.0804, 0.4801], ["S", "4a", 0.1058, 0.4334, 0.3427], ["S", "4a", 0.1252, 0.2753, 0.9027], ["S", "4a", 0.1406, 0.0812, 0.3997]], "relaxed_in": "r²SCAN", "starting_structure": "a calculated one from the Open Quantum Materials Database"}, "ground_state": {"method": "r²SCAN", "program": "dft", "energy_above_hull_meV_per_atom": 7, "magnetic_order": "none"}, "notes_on_the_results": {"notes": ["ε∞ is 7.41 and ε₀ is 10.6, and 1/ε∞ − 1/ε₀, as a mean over directions, is 0.0404. The longitudinal polar modes that screen most lie between 13 and 53 meV. One mean stands for them only roughly.", "Electrons, at Γ: the conductivity mass is 0.17, and α uses ⟨√m⟩² = 0.17. Summed over the polar modes, α is 0.39, and with a mean phonon of 27 meV the length √(ħ/2mω) is 29.1 Å. The polaron is bound by 10.6 meV, and its mass is 0.18.", "Holes, at Γ: the conductivity mass is 0.83, and α uses ⟨√m⟩² = 0.86. Summed over the polar modes, α is 0.89, and with a mean phonon of 27 meV the length √(ħ/2mω) is 12.9 Å. The polaron is bound by 24.0 meV, and its mass is 1.0. With the band's anisotropy, the coupling adds to the polaron's mass, to first order, as α = 1.22 would in a round band. By direction and band, the masses run from about 0.22 to 2.4 or more, so one mass stands for them only roughly. At 0.28 Å⁻¹ from this edge the band is still within 0.05 eV of it, so these carriers' values are rough.", "Each band within 0.12 eV of an edge is calculated out to 0.4 Å⁻¹ from it, and interpolated smoothly between the calculated directions. The conductivity mass is from the carriers' mean squared speed in those bands, by Boltzmann's weights. Their kT is set to two fifths of the phonons' energy, so that a parabolic band's current would be carried at that energy.", "For the coupling and the range of masses, a band is taken as a parabola in each direction, which understates α and the polaron's mass where it flattens further out. Where it doesn't reach the phonons' energy, the parabola is fitted where it comes nearest to that, and is rough. In the coupling, a split-off band counts by its Boltzmann factor at 300 K, or is left out if it's over 0.04 eV away and flat in some direction. A polaron's mass is the conductivity mass times the factor that Feynman's whole solution gives for the ellipsoid that best fits its band.", "The lowest vibration at Γ, at 19 cm⁻¹, is too near zero to tell whether the crystal would distort.", "With so narrow a calculated gap, ε∞ and a light band's mass can be far off, and the polarons' values with them.", "The remaining notes are on the crystal's structure and ground state.", "Started from a learned potential's guess instead, DFT relaxes the crystal into another form, with space group Cc and 21.77 Å³ per atom, which is 7 meV per atom lower.", "The crystal lies 7 meV per atom above another structure of this formula, one from our own calculations in space group Cc too but with its atoms arranged differently."]}, "run_times": {"this_property": ["r²SCAN DFPT Γ-point phonons, permittivity and Born charges with their ground state (12 atoms, 96 k-points, 8×8×8 k-mesh for the density and further k-points of its own for the field's response): 4.8 min on 16 vCPUs (AMD EPYC).", "r²SCAN single point with band energies (12 atoms, 96 k-points, bands at 105 k-points): 15 s on 16 vCPUs (AMD EPYC).", "r²SCAN single point with band energies, 3 runs (12 atoms, 96 k-points, bands at 17 k-points): 20 to 24 s each on 4 vCPUs (AMD EPYC), summing to 68 s.", "r²SCAN single point with band energies, 5 runs (12 atoms, 96 k-points): from 19 s (bands at 17 k-points) to 74 s (bands at 169 k-points) on 4 vCPUs (Intel Xeon), summing to 3.9 min.", "Together these used 1.7 vCPU-hours."]}}